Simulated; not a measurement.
{"formula": "KAg2", "space_group": "P6_3/mmc", "property": "plasma frequency and Fermi velocity", "method": {"name": "r²SCAN", "program": "The DFT code and BoltzTraP2 26.3.1", "known_error": "In our tests on 28 metals, its plasma frequencies missed the measured ones by 13% in the median and were mostly too high, most of all in the magnets Fe and FeSn, at 1.7 and 2.6 times the measured."}, "notes": ["BoltzTraP2 interpolated the bands from 6897 irreducible k-points. The sums over the Fermi surface are at 300 K, without spin–orbit coupling. The plasma frequency is Drude's, unscreened. All electrons are taken to have one mean free path λ, which isn't calculated. Correlations that make electrons heavier are left out."], "caution": "The crystal's structure or ground state is in some doubt; see the notes after the results.", "values": {"plasma_frequency_eV": 4.65, "rms_fermi_velocity_1e5_m_per_s": 8.86, "resistivity_times_mean_free_path_1e-16_ohm_m2": 20.4, "lowest_plasma_frequency_eV": 4.53, "highest_plasma_frequency_eV": 4.7, "resistivity_times_mean_free_path_along_best_axis_1e-16_ohm_m2": 19.5, "resistivity_times_mean_free_path_along_worst_axis_1e-16_ohm_m2": 22.4}, "structure": {"cell": {"a": 5.81, "c": 9.889}, "sites": [["K", "4f", "1/3", "2/3", 0.0608], ["Ag", "2a", 0, 0, 0], ["Ag", "6h", 0.8351, 0.6702, 0.25]], "relaxed_in": "r²SCAN", "starting_structure": "a calculated one from the Materials Project"}, "ground_state": {"method": "r²SCAN", "program": "dft", "energy_above_hull_meV_per_atom": 14, "magnetic_order": "none"}, "notes_on_the_results": {"notes": ["The plasma frequency is 4.70 eV in the ab plane and 4.53 along c, with a root mean square of 4.65. On their own k-mesh, these sums have 0.25 states per eV and atom at the Fermi level.", "The resistivity times λ is 19.5 × 10⁻¹⁶ Ω m² in the ab plane and 22.4 along c, with a harmonic mean of 20.4.", "The remaining notes are on the crystal's structure and ground state.", "Learned potentials relaxed some other structures of this formula and put them higher, and DFT didn't calculate them, so one may still be lower."]}, "run_times": {"this_property": ["r²SCAN single point with band energies (12 atoms, 196 k-points, bands at 30 k-points): 19 s on 4 vCPUs (AMD EPYC).", "r²SCAN single point with band energies, 22 runs (12 atoms, 196 k-points): from 10 s (bands at 76 k-points) to 46 s (bands at 858 k-points) on 16 vCPUs (AMD EPYC), summing to 11 min.", "BoltzTraP2, band interpolation and Boltzmann transport, 6 runs (12 atoms, 5 bands): from 11 s (30 irreducible k-points) to 67 s (2,576 irreducible k-points) on 4 vCPUs (AMD EPYC), summing to 2.1 min.", "BoltzTraP2, band interpolation and Boltzmann transport (12 atoms, 5 bands, 6,897 irreducible k-points): 5.3 min on 32 vCPUs (AMD EPYC).", "Together these used 5.9 vCPU-hours."]}}